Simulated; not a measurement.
{"formula": "Ca4Ni2Ga3", "space_group": "C2/m", "property": "Bader charges", "method": {"name": "r²SCAN, with Bader's analysis of the density", "program": "our DFT code", "known_error": "In our tests on over 100 crystals, our DFT code's and VASP's mean charges of an element differed by 0.01 e in the median, and by about 0.3 e at most, in perchlorates, where our DFT code's match a calculation with all the electrons."}, "notes": ["Sites are numbered by element in the order of the structure's list, and are given only where an element's atoms differ by 0.05 e or more.", "A Bader charge is not an oxidation state: in a salt it's usually smaller, and in an alloy it also counts how the atoms share the space.", "Our own script averages the atoms' charges, and gives any maximum of the density on a bond between two like atoms of a non-metal or metalloid to those atoms.", "Electrons between the atoms, as in an electride, count as an atom's unless the density has a maximum there."], "structure": {"cell": {"a": 15.626, "b": 3.858, "c": 7.116, "beta": 109.05}, "sites": [["Ca", "4i", 0.2303, 0, 0.1875], ["Ca", "4i", 0.4233, 0, 0.6178], ["Ni", "4i", 0.4158, 0, 0.0518], ["Ga", "2a", 0, 0, 0], ["Ga", "4i", 0.0997, 0, 0.7473]], "relaxed_in": "r²SCAN", "starting_structure": "a calculated one from the Alexandria database"}, "values": {"mean_charges_e": {"Ca": 1.24, "Ni": -1.06, "Ga": -0.94}, "charges_of_unlike_sites_e": {"Ga1": -0.37, "Ga2": -1.23}, "mean_basin_volumes_Å3": {"Ca": 17.1, "Ni": 22.6, "Ga": 29.8}}, "ground_state": {"method": "r²SCAN", "program": "our DFT code", "energy_above_hull_meV_per_atom": 68, "magnetic_order": "none"}, "run_times": {"this_property": ["Our DFT code, r²SCAN single point with Bader charges (9 atoms, 450 k-points): 19 s on 16 vCPUs (AMD EPYC)."]}}